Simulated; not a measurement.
{"formula": "V5Sb4", "space_group": "I4/m", "property": "magnetic ground state among collinear orders", "method": {"name": "r²SCAN", "program": "dft", "known_error": "On metals of V to Ni other than oxides and halides in our tests, it told rightly whether a magnet has a net moment or is an antiferromagnet in 82 of 96, made strong magnets' net moments 14% too large on average, and gave moments to 13 of 22 that have no magnetic order."}, "notes": ["The moments are spins alone, and a site's is that within a sphere whose radius is about 0.4 of its atom's shortest bond.", "A label such as V1 counts that element's sites, in the structure's order.", "The values with spin–orbit coupling rest on a further run, with no atom moved and the spins started along c. All the others leave it out.", "The polarisation is averaged over about 0.1 eV.", "Moments that are too large can reverse the polarisation's sign, as they do in iron.", "In our tests r²SCAN made most magnetic metals' net moments too large, a few by over half. A weak moment can be several times too large, and even a large one may not be real.", "r²SCAN's large moments on V made several metals' volumes over 5% too large in our tests."], "caution": "Some of these results are doubtful; see the notes after them.", "structure": {"cell": {"a": 10.223, "c": 3.531}, "sites": [["V", "2a", 0, 0, 0], ["V", "8h", 0.31, 0.3916, 0], ["Sb", "8h", 0.0695, 0.2779, 0]], "relaxed_in": "r²SCAN", "starting_structure": "a calculated one from the Materials Project"}, "values": {"magnetic_order": "ferrimagnetic", "kind_of_order_is_decided_in_this_method": true, "net_moment_μB_per_formula_unit": 5.75, "magnetisation_T": 0.36, "site_moments_μB": {"V1": -1.78, "V2": 1.86, "Sb": -0.13}, "spin_polarisation_at_fermi_level_percent": 17, "with_spin_orbit": {"sizes_of_spin_moments_μB": {"V": 1.84}, "net_spin_moment_μB_per_formula_unit": 5.75}, "without_it_on_the_same_k_points": {"sizes_of_spin_moments_μB": {"V": 1.84}, "net_spin_moment_μB_per_formula_unit": 5.74}, "list_of_orders": [{"order": "the ground state's order (spins opposed in all of the V1–V2 pairs at 2.85 Å, none of the V2–V2 pairs at 3.16 Å and none at 3.61 Å)", "energy_meV_per_magnetic_atom": 0}, {"order": "spins opposed in all of the V1–V2 pairs at 2.85 Å, none of the V2–V2 pairs at 3.16 Å and all at 3.61 Å", "energy_meV_per_magnetic_atom": 49}, {"order": "spins opposed in 3/4 of the V1–V2 pairs at 2.85 Å, half of the V2–V2 pairs at 3.16 Å and half at 3.61 Å", "energy_meV_per_magnetic_atom": 61}]}, "ground_state": {"method": "r²SCAN", "program": "dft", "energy_above_hull_meV_per_atom": 65}, "notes_on_the_results": {"notes": ["By their coarse meshes of k-points, the list's energies can be several meV off.", "Spins are opposed in all of the V1–V2 pairs at 2.85 Å and in none of the V2–V2 pairs at 3.16 Å.", "This is the lowest state found from 13 collinear starts. The list's distances and energies, per V, are from rougher runs with fewer k-points, on the structure relaxed from parallel spins. Some spins of a parallel start turned over by themselves, so there is no relaxed parallel state to compare with. The list leaves out further states, from +81 up."]}}